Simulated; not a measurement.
{"formula": "La6Sn2CN", "space_group": "Fm-3m", "property": "relaxed structure and formation energy", "method": {"name": "r²SCAN", "program": "dft", "known_error": "On alloys and other crystals with few anions or none in our tests, it missed measured formation enthalpies by 0.05 eV per atom and volumes by 1.5% on average. Its competing phases and elements may have used any of our builds. Put on one zero, their energies agreed within 0.13 meV per atom in nine of ten, but about one magnetic run in fifty ended in another state."}, "notes": ["A learned potential took the relaxation's first steps, and DFT finished it. No distortion of lower symmetry was looked for, except any that an order of spins or orbitals brings, so the crystal may be unstable against one.", "The values with spin–orbit coupling rest on a further run, with no atom moved. All the others leave it out.", "The hull is built from a list of measured and predicted phases of these elements, in the same method. Most of those were relaxed by a learned potential and then loosely by DFT, which in a few left the potential's cell as it was.", "The states at the Fermi level are averaged over about 0.1 eV.", "Our list of phases has no other structure of this formula, so none was compared."], "values": {"formation_energy_eV_per_atom": -0.883, "energy_above_hull_meV_per_atom": 0, "cohesive_energy_eV_per_atom": 5.13, "band_gap_eV": 0.0, "states_at_fermi_level_per_eV_per_atom": 0.56, "unenhanced_sommerfeld_coefficient_mJ_per_K2_per_mol_of_atoms": 1.33, "density_g_per_cm3": 6.61, "volume_Å3_per_atom": 27.56, "magnetic_order": "none", "formation_energy_with_spin_orbit_eV_per_atom": -0.884, "band_gap_with_spin_orbit_eV": 0.0, "states_at_fermi_level_with_spin_orbit_per_eV_per_atom": 0.56, "dimensions_of_bonding": 3, "is_polar": false, "nearest_neighbours_Å": {"La–N": 2.57, "La–C": 2.59, "La–Sn": 3.65}, "neighbours": {"La": "1 N at 2.57 Å, 1 C at 2.59 Å (N–La–C 180°), 8 La (4 at 3.64 and 4 at 3.66 Å) and 4 Sn at 3.65 Å", "Sn": "12 La at 3.65 Å [cuboctahedron]", "C": "6 La at 2.59 Å [CLa₆ octahedron]", "N": "6 La at 2.57 Å [NLa₆ octahedron]"}, "lowest_mixture_of_other_formulas": [{"formula": "La3SnC", "space_group": "Pm-3m", "share_of_atoms": 0.5, "formation_energy_eV_per_atom": -0.616, "structure_is_from": "the Materials Project"}, {"formula": "La3SnN", "space_group": "Pm-3m", "share_of_atoms": 0.5, "formation_energy_eV_per_atom": -1.145, "structure_is_from": "the Materials Project"}], "energy_above_that_mixture_meV_per_atom": -2}, "structure": {"cell": {"a": 10.33}, "sites": [["La", "24e", 0.2508, 0, 0], ["Sn", "8c", 0.25, 0.25, 0.25], ["C", "4a", 0, 0, 0], ["N", "4b", 0.5, 0.5, 0.5]], "relaxed_in": "r²SCAN", "before_relaxation": {"source": "a calculated one from the Alexandria database", "space_group": "Fm-3m", "cell": {"a": 10.329}, "sites": [["La", "24e", 0.2509, 0, 0], ["Sn", "8c", 0.25, 0.25, 0.25], ["C", "4a", 0, 0, 0], ["N", "4b", 0.5, 0.5, 0.5]]}}, "notes_on_the_results": {"notes": ["The formation energy is relative to double hcp La, grey Sn, graphite and N₂ molecules.", "The relaxed crystal is itself among the listed phases, one from Alexandria.", "No lower state came from starting with parallel spins. The first, coarse run had moments, which died in the relaxation."]}, "run_times": {"relaxation_and_ground_state": ["The learned potential PET-MAD, first guess at the structure, which DFT may not use (10 atoms): 13 s on 4 vCPUs (AMD EPYC).", "r²SCAN single point, 5 runs (10 atoms): from 7 s (5×5×5 k-mesh, light settings) to 15 s (5×5×5 k-mesh, spin-polarised, light settings) on 4 vCPUs (AMD EPYC), summing to 56 s.", "r²SCAN relaxation (10 atoms, 5×5×5 k-mesh, spin-polarised, 4 steps): 11 s on 16 vCPUs (AMD EPYC).", "r²SCAN single point with band energies (10 atoms, 6×6×6 k-mesh, bands at 47 k-points): 23 s on 4 vCPUs (AMD EPYC).", "r²SCAN single point with density of states (10 atoms, 4×4×4 k-mesh, 8×8×8 k-mesh for the density of states): 14 s on 4 vCPUs (AMD EPYC).", "r²SCAN+SOC single point with density of states (10 atoms, 4×4×4 k-mesh, 8×8×8 k-mesh for the density of states): 16 s on 16 vCPUs (AMD EPYC).", "Together these used 14 vCPU-minutes."]}}